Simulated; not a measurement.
{"formula": "CuMnFeS4", "space_group": "P4_122", "property": "orbital make-up of the electronic states", "method": {"name": "r²SCAN, with Löwdin's projections of the states", "program": "our DFT code", "known_error": "In our tests on 61 crystals, our DFT code and VASP agreed within 0.05 eV on a centre and 1 point on a share nine times in ten, but another choice of orbitals often changes a share by 10 to 60% of itself, and typically moves a centre by 0.1 eV, or by 0.3 for an early metal's d and 0.7 for a metal's p."}, "notes": ["Our DFT code projects the states on free atoms' orbitals, made orthogonal by Löwdin's method, and our own script averages over energy, so counts and shares are approximate.", "A shell's centre is the mean energy of the middle 80% of its filled states, over all its element's atoms, and its marks are the means around their 10% and 90% points. Its count includes its share of the bonds, so a formally empty shell has one too.", "Energies are from the Fermi level, and states are counted down to −12 eV, or −17 for S 3p. A shell may have gaps between its marks, so its centre is a mean and needn't be a level. Weight in a distant band can pull a mark far out, and the centre too.", "Densities of states are of both spins, and are converged to about 5%, except beside narrow peaks and in dips. Those at the Fermi level are averaged over about 0.1 eV, so beside a steep edge they take in its tail.", "The rest of the states lies in shells that aren't named, such as most elements' outer s, or in no orbital, as between the atoms. Most metals' empty p shells aren't projected on, so their neighbours' counts and shares take in part of that weight.", "The remaining notes are on the crystal's structure and ground state.", "r²SCAN can give a metal moments that are too large, or that the real one lacks, and can choose the wrong order."], "caution": "The crystal's structure or ground state is in some doubt; see the notes after the results.", "values": {"filled_shells": {"Cu 3d": {"electrons_per_atom": 9.6, "centre_eV": -2.51, "lower_mark_eV": -4.3, "upper_mark_eV": -1.2}, "Mn 3d": {"electrons_per_atom": 5.3, "centre_eV": -3.71, "lower_mark_eV": -5.4, "upper_mark_eV": -1.7}, "Fe 3d": {"electrons_per_atom": 6.1, "centre_eV": -4.49, "lower_mark_eV": -5.9, "upper_mark_eV": -1.4}, "S 3p": {"electrons_per_atom": 4.8, "centre_eV": -3.77, "lower_mark_eV": -6.0, "upper_mark_eV": -1.1}}, "states_at_the_fermi_level_per_eV_per_atom": 0.067, "mean_states_per_eV_per_atom_in_ranges_from_the_fermi_level": {"−1.5 to 0 eV": 0.51, "−0.3 to 0 eV": 0.26, "0 to 0.3 eV": 0.41, "0 to 1.5 eV": 0.69}, "shares_at_the_fermi_level_percent": {"S 3p": 41, "Fe 3d": 34, "Cu 3d": 11, "Mn 3d": 9, "the rest": 5}, "states_at_the_fermi_level_per_eV_per_atom_of_its_element": {"Cu 3d": 0.05, "Mn 3d": 0.044, "Fe 3d": 0.16, "S 3p": 0.048}}, "structure": {"cell": {"a": 6.967, "c": 9.844}, "sites": [["Cu", "4c", 0.2452, 0.2452, 0.375], ["Mn", "4a", 0, 0.2499, 0], ["Fe", "4b", 0.5, 0.2572, 0], ["S", "8d", 0.0147, 0.2461, 0.7613], ["S", "8d", 0.2445, 0.4854, 0.9978]], "relaxed_in": "r²SCAN", "starting_structure": "a calculated one from the Open Quantum Materials Database"}, "ground_state": {"method": "r²SCAN", "program": "our DFT code", "energy_above_hull_meV_per_atom": 46, "magnetic_order": "antiferromagnetic", "kind_of_order_is_decided_in_this_method": false}, "notes_on_the_results": {"notes": ["Within 1.5 eV of the Fermi level the density of states, per eV and atom and averaged over about 0.1 eV, is highest (0.96) at the lower end of that range. Within 1.5 eV of the Fermi level it is lowest (0.067) at the Fermi level.", "The remaining notes are on the crystal's structure and ground state.", "The magnetic order is undecided, since the lowest states are too close to rank with confidence.", "The ground state's bands, in r²SCAN, touch or overlap only slightly, and that functional can close a real gap."]}, "run_times": {"this_property": ["Our DFT code, r²SCAN single point with density of states (28 atoms, 100 k-points, 700-point k-mesh for the density of states, spin-polarised): 9.0 min on 16 vCPUs (AMD EPYC)."]}}